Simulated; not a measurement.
{"formula": "BaSbBr", "space_group": "P2_1/m", "property": "optical response and colour of a metal", "method": {"name": "r²SCAN+rVV10", "program": "dft", "known_error": "In our tests on 21 metals, its reflectance near 633 nm missed the measured one by 4 percentage points in the median, but by 19 to 28 in copper, TiN and AuAl₂, and in an earlier test by 38 in VN."}, "notes": ["The spectrum is that of independent particles, without local fields or spin–orbit coupling. The free electrons' damping isn't calculated, but taken as 0.1 eV. The transitions between bands are smeared by 0.1 eV, and their lifetimes, which would smooth peaks and dips, are left out.", "A reflectance is a flat surface's at normal incidence, and the colour is that of its mirror reflection in daylight. They and ε are means over polarisations. The film is free-standing and has that mean ε, and the sunlight is AM1.5G. The sphere is far smaller than the wavelength, and a value for a range is a mean over photon energy.", "The remaining notes are on the crystal's structure and ground state.", "The ground state's two gaps alone don't show whether spin–orbit coupling has inverted the bands."], "caution": "The crystal's structure or ground state is in some doubt; see the notes after the results.", "values": {"unscreened_plasma_energy_of_free_electrons_eV": null, "polarisation_of_plasmon_and_onset": "none, as they are those of the mean ε", "lowest_plasmon_eV": null, "interband_onset_eV": null, "reflectance_percent": {"450 nm": 32, "550 nm": 43, "633 nm": 47, "650 nm": 46}, "permittivity_at_633_nm": {"ε1": -1.4, "ε2": 15}, "interband_ε2": {"0.5 eV": 12, "0.75 eV": 14, "1 eV": 13, "1.25 eV": 11, "1.5 eV": 11, "2 eV": 13, "3 eV": 4.1, "5 eV": 4.8}, "plasmonic_quality_−ε1/ε2_at_633_nm": 0.09, "colour_CIELAB": {"L*": 71, "a*": 1, "b*": 13, "C*": 13}, "sunlight_absorbed_by_an_opaque_piece_percent": 61, "daylight_through_a_10_nm_film_percent": 49, "width_of_hyperbolic_range_eV": 0.0, "absorption_of_a_small_sphere_in_water_um2_per_um3": {"400 to 700 nm": 22, "700 to 1350 nm": 4.1}, "mean_interband_ε2_from_800_to_2500_nm": 12}, "structure": {"cell": {"a": 4.576, "b": 4.437, "c": 9.991, "beta": 91.29}, "sites": [["Ba", "2e", 0.2369, 0.25, 0.2785], ["Sb", "2e", 0.7094, 0.25, 0.004], ["Br", "2e", 0.2563, 0.25, 0.6182]], "relaxed_in": "r²SCAN+rVV10", "starting_structure": "a calculated one from the Alexandria database"}, "ground_state": {"method": "r²SCAN+rVV10", "program": "dft", "energy_above_hull_meV_per_atom": 0, "magnetic_order": "none"}, "notes_on_the_results": {"notes": ["In this method it is a semimetal, whose few free carriers depend on how the Fermi level is smeared. Their plasma energy comes out about 0.4 eV (0.6 along b, 0.4 along a and 0.0 along c), which is too rough to count as a value, and the plasmon gets none either.", "Up to 8 eV, the mean ε₂ of the transitions between bands has local peaks of 17 at 1.8 eV, 6.1 at 4.7 eV and 6.4 at 7.2 eV. It is already over 1 at 0.3 eV, the lowest energy that is looked at, so no onset is given.", "At 633 nm, by axis, ε is −6.1 + 15i along b, −4.5 + 28i along a and 6.4 + 2.4i along c. Depending on the polarisation, the reflectance runs from 21 to 62%, a contrast of 41 points.", "Between 0.5 and 5 eV, a small sphere of it in water absorbs with its most prominent peak at 4.92 eV, where its cross-section for each volume is 54 μm² per μm³ and ε is 0.23 + 3.2i for the polarisation that absorbs most. The sphere's plasmon needs ε₁ near −3.5 and a small ε₂.", "From 1.82 eV to 3.11 eV, ε₁ is negative for one polarisation and positive for another, and that is the widest of several such stretches. But to count as hyperbolic it has to be larger in size than ε₂ in both, and no such range is 0.05 eV wide. Within that stretch it comes nearest at 2.12 eV, where ε is −5.7 + 9.2i along b and 6.5 + 2.2i along c.", "The remaining notes are on the crystal's structure and ground state.", "The ground state's bands, in r²SCAN+rVV10, touch or overlap only slightly, and that functional can close a real gap."]}, "run_times": {"this_property": ["r²SCAN+rVV10 single point with independent-particle optics (6 atoms, 168 k-points, 84-point k-mesh for the optics, 97 bands, k·p interpolation between the k-points): 92 s on 4 vCPUs (Intel Xeon)."]}}